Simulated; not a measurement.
{"formula": "Mg6Ag10In", "space_group": "P-31m", "property": "Bader charges", "method": {"name": "r²SCAN, with Bader's analysis of the density", "program": "our DFT code", "known_error": "In our tests on over 100 crystals, our DFT code's and VASP's mean charges of an element differed by 0.01 e in the median, and by about 0.3 e at most, in perchlorates, where our DFT code's match a calculation with all the electrons."}, "notes": ["Sites are numbered by element in the order of the structure's list, and are given only where an element's atoms differ by 0.05 e or more.", "A Bader charge is not an oxidation state: in a salt it's usually smaller, and in an alloy it also counts how the atoms share the space.", "Our own script averages the atoms' charges, and gives any maximum of the density on a bond between two like atoms of a non-metal or metalloid to those atoms.", "Electrons between the atoms, as in an electride, count as an atom's unless the density has a maximum there."], "structure": {"cell": {"a": 8.012, "c": 5.643}, "sites": [["Mg", "6k", 0.3613, 0, 0.191], ["Ag", "2c", "1/3", "2/3", 0], ["Ag", "2d", "1/3", "2/3", 0.5], ["Ag", "6k", 0.2963, 0, 0.6718], ["In", "1a", 0, 0, 0]], "relaxed_in": "r²SCAN", "starting_structure": "a calculated one from the Alexandria database"}, "values": {"mean_charges_e": {"Mg": 1.55, "Ag": -0.89, "In": -0.47}, "charges_of_unlike_sites_e": {"Ag1": -1.27, "Ag2": -0.44, "Ag3": -0.9}, "mean_basin_volumes_Å3": {"Mg": 6.2, "Ag": 24.9, "In": 27.3}}, "ground_state": {"method": "r²SCAN", "program": "our DFT code", "energy_above_hull_meV_per_atom": 66, "magnetic_order": "none"}, "run_times": {"this_property": ["Our DFT code, r²SCAN single point with Bader charges (17 atoms, 324 k-points): 21 s on 16 vCPUs (Intel Xeon)."]}}